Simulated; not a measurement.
{"material": "monolayer MoS₂ on Zr(0001)", "family": "contacts to monolayer semiconductors", "design": {"channel": "MoS2", "contact": "Zr", "face": null}, "system": "monolayer MoS₂ on Zr(0001)", "channel": "MoS₂", "contact": "Zr", "contact_structure": "hcp", "contact_face": "(0001)", "method": "One unstrained sheet on a slab of the contact, relaxed in r²SCAN+rVV10 by our DFT code, with 0.1 eV of Gaussian smearing, from a structure that the learned potential PET-MAD had chosen and relaxed. The free sheet's HSE06 band edges, with spin–orbit shifts from r²SCAN in VASP, are placed by the electrostatic potential at the sheet's innermost atoms. The values are the cells' weighted mean.", "check_against_measurements": {"summary": "Against published spectra of 18 monolayers on clean conductors (such as those of Bruix et al.), hole barriers were 0.20 eV off (root mean square, and 0.64 at worst), and the change from one channel to another 0.13 eV off, while three monolayer transistors' electron barriers (Xing et al. and Liu et al.) were 0.16 to 0.63 eV under the calculated ones. The change from one contact to another is much less sure: in those spectra it was 0.23 eV off, no better than predicting no change (0.20), and in devices, mostly of thicker flakes that were calculated as one sheet, it was 0.34 eV off against 0.42, a gain that rests on one laboratory's series, with only 5 of 14 large calculated changes measured at half their size or more. One more measured contact gave no result, as its relaxation didn't settle. A later comparison, with one spectrum each of MoSSe, WSSe, PtTe₂, phosphorene, arsenene and PbI₂ (such as that of Sakano et al.), was worse: their hole barriers were 0.38 eV off (0.73 for phosphorene), and a change of channel 0.41 eV, against 0.73 for predicting none. Beyond those, only the dichalcogenides of Mo and W, PtSe₂, InSe and GaSe were compared. The other properties, the metallic compounds and most of the other contacts weren't.", "properties": {"electron barrier": {"bar": "missed, with an error of 0.23 eV in a change of contact in spectra, against 0.20 for predicting no change, though it met the bar in devices and, over all the spectra, for a change of channel", "least_change_taken_as_resolved": "0.45 eV"}, "hole barrier": {"bar": "missed, with an error of 0.23 eV in a change of contact in spectra, against 0.20 for predicting no change, though it met the bar in devices and, over all the spectra, for a change of channel", "least_change_taken_as_resolved": "0.45 eV"}}, "failed": {"a barrier's change between two contacts, against spectra": "an error in a change of 0.23 eV, against a bar of 0.40 and 0.20 for predicting no change, though it beat that against devices"}}, "limits": "This is an ideal, clean and static contact to an undoped sheet, unlike a metal that is evaporated straight onto one. The free sheet's edges are moved rigidly, which leaves out the contact's screening of the gap and the mixing of their states. Barriers read from transistors can be far lower. Only pure Fe, Co and Ni have spin, and no charge density wave is looked for. The sheet can shift one thin slab's work function by up to about 0.3 eV.", "caution": "Some of these results are doubtful; see the notes after them.", "definitions": "The electron barrier is the sheet's conduction edge less the Fermi level, and the hole barrier the Fermi level less its valence edge. The spacing is between the two facing planes of atoms. The work of separation parts the two without letting either relax.", "free_sheet": {"structure": "2H", "lattice_A": [3.172, 3.172], "ionisation_energy_eV": 6.305, "electron_affinity_eV": 4.228}, "values": {"electron_barrier_eV": 0.817, "hole_barrier_eV": 1.26, "work_function_of_slab_underside_eV": 4.422, "vacuum_level_change_on_adding_sheet_eV": 0.471, "rigid_work_of_separation_J_per_m2": 3.199, "spacing_between_outer_planes_A": 1.803}, "cells": [{"contact_thickness": "4 planes", "contact_strains": [-0.0189, -0.0189], "area_A2": 8.72, "weight": 0.5, "values": {"electron_barrier_eV": 0.816, "hole_barrier_eV": 1.261, "work_function_of_slab_underside_eV": 4.387, "vacuum_level_change_on_adding_sheet_eV": 0.504, "rigid_work_of_separation_J_per_m2": 3.192, "spacing_between_outer_planes_A": 1.8}, "largest_force_eV_per_A": 0.008, "structure_from_learned_potential": {"cell_A": [[3.172, 0.0, 0.0], [-1.586, 2.747, 0.0], [0.0, 0.0, 26.793]], "symbols": ["Mo", "S", "S", "Zr", "Zr", "Zr", "Zr"], "positions_A": [[0.019, -0.019, 18.255], [0.02, 1.812, 19.793], [0.02, 1.816, 16.566], [0.018, -0.012, 14.768], [0.0, 1.832, 12.112], [0.0, 0.0, 9.457], [0.0, 1.832, 7.0]]}, "structure_after_dft": {"cell_A": [[3.172, 0.0, 0.0], [-1.586, 2.747, 0.0], [0.0, 0.0, 26.793]], "symbols": ["Mo", "S", "S", "Zr", "Zr", "Zr", "Zr"], "positions_A": [[0.004, -0.002, 18.248], [0.004, 1.83, 19.781], [0.004, 1.83, 16.552], [0.004, -0.002, 14.752], [0.0, 1.832, 12.15], [0.0, 0.0, 9.487], [0.0, 1.832, 7.013]]}}, {"contact_thickness": "5 planes", "contact_strains": [-0.0189, -0.0189], "area_A2": 8.72, "weight": 0.5, "values": {"electron_barrier_eV": 0.819, "hole_barrier_eV": 1.259, "work_function_of_slab_underside_eV": 4.458, "vacuum_level_change_on_adding_sheet_eV": 0.438, "rigid_work_of_separation_J_per_m2": 3.206, "spacing_between_outer_planes_A": 1.807}, "largest_force_eV_per_A": 0.011, "structure_from_learned_potential": {"cell_A": [[3.172, 0.0, 0.0], [-1.586, 2.747, 0.0], [0.0, 0.0, 29.419]], "symbols": ["Mo", "S", "S", "Zr", "Zr", "Zr", "Zr", "Zr"], "positions_A": [[1.604, 2.729, 20.88], [1.605, 4.561, 22.419], [1.606, 4.565, 19.191], [0.018, -0.01, 17.394], [0.0, 1.832, 14.741], [0.0, 0.0, 12.11], [0.0, 1.832, 9.461], [0.0, 0.0, 7.0]]}, "structure_after_dft": {"cell_A": [[3.172, 0.0, 0.0], [-1.586, 2.747, 0.0], [0.0, 0.0, 29.419]], "symbols": ["Mo", "S", "S", "Zr", "Zr", "Zr", "Zr", "Zr"], "positions_A": [[1.59, 2.746, 20.876], [1.59, 4.578, 22.408], [1.589, 4.578, 19.178], [0.003, -0.001, 17.371], [0.0, 1.832, 14.774], [0.0, 0.0, 12.118], [0.0, 1.832, 9.49], [0.0, 0.0, 7.016]]}}], "notes_on_the_results": {"notes": ["the sheet is bound by over 2 J/m², so mixed states probably fill its gap, and the barriers only say where the free sheet's edges would lie"]}, "run_times": ["starting structure from the learned potential PET-MAD, 2 runs (7 to 8 atoms): 21 s each on 16 vCPUs (AMD EPYC, Intel Xeon).", "r²SCAN+rVV10 relaxation in our DFT code, 2 runs (7 to 8 atoms): 21 to 22 s each on 16 vCPUs (AMD EPYC).", "r²SCAN+rVV10 single point in our DFT code, 2 runs (7 to 8 atoms): 14 to 18 s each on 16 vCPUs (AMD EPYC).", "r²SCAN+rVV10 single points on the whole and its two parts in our DFT code, 2 runs (7 to 8 atoms): 18 to 44 s each on 16 vCPUs (AMD EPYC, Intel Xeon)."]}